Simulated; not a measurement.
{"formula": "Y6CuBi2", "space_group": "P-62m", "property": "a calculation that gave no result", "of": {"calculation": "magnetocrystalline anisotropy", "settings": {"functional": "r2SCAN", "self-consistent": false}}, "method": {"name": "magnetocrystalline anisotropy, for the crystal as relaxed in r²SCAN+rVV10", "program": "dft"}, "notes": ["The remaining notes are on the crystal's structure and ground state.", "r²SCAN+rVV10 can give a metal moments that are too large, or that the real one lacks, and can choose the wrong order."], "structure": {"cell": {"a": 8.367, "c": 4.17}, "sites": [["Y", "3f", 0.4051, 0, 0], ["Y", "3g", 0.7621, 0, 0.5], ["Cu", "1a", 0, 0, 0], ["Bi", "2d", "1/3", "2/3", 0.5]], "relaxed_in": "r²SCAN+rVV10", "starting_structure": "a calculated one from the Alexandria database"}, "ground_state": {"method": "r²SCAN+rVV10", "program": "dft", "energy_above_hull_meV_per_atom": 0, "magnetic_order": "ferromagnetic"}, "notes_on_the_results": {"notes": ["The anisotropy is not settled, since the spins' response to spin–orbit coupling could not be solved."]}, "run_times": {"this_calculation": ["r²SCAN single point with force-theorem magnetic anisotropy, stopped by an error (9 atoms, 225 k-points, spin-polarised): 72 s on 16 vCPUs (AMD EPYC)."]}}